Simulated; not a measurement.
{"formula": "CaPt2InSn", "space_group": "P2_1/m", "property": "relaxed structure and formation energy", "method": {"name": "r²SCAN", "program": "our DFT code", "known_error": "On alloys and other crystals with few anions or none in our tests, it missed measured formation enthalpies by 0.05 eV per atom and volumes by 1.5% on average. Its competing phases and elements may have used any of our builds. Put on one zero, their energies agreed within 0.13 meV per atom in nine of ten, but about one magnetic run in fifty ended in another state."}, "notes": ["A learned potential took the relaxation's first steps, and DFT finished it. No distortion of lower symmetry was looked for, except any that an order of spins or orbitals brings, so the crystal may be unstable against one.", "The values with spin–orbit coupling rest on a further run, with no atom moved. All the others leave it out. In our tests on six compounds, our DFT code and VASP differed by 0.01 eV per atom on average in the coupling's effect on the formation energy.", "The hull is built from a list of measured and predicted phases of these elements, in the same method. Most of those were relaxed by a learned potential and then loosely by DFT, which in a few left the potential's cell as it was.", "In our tests the cohesive energies of 22 transition metals missed by 0.4 eV per atom on average, and a compound carries its elements' errors in proportion.", "The states at the Fermi level are averaged over about 0.1 eV.", "A label such as Pt1 counts that element's sites, in the structure's order.", "The formation energy is relative to fcc Ca, fcc Pt, tetragonal In and grey Sn.", "Our list of phases has no other structure of this formula, so none was compared.", "r²SCAN puts grey tin, the reference for Sn, about 0.1 eV per atom too far below white tin, the metal (against the real difference in Mehl et al., arXiv:2010.07168). So a metal's formation energy can be about 0.1 eV too high for each Sn atom, as our fit to measured intermetallics also finds, with a wide scatter. That changes its energy above the hull only where elemental Sn is a competing phase."], "structure": {"cell": {"a": 4.83, "b": 4.553, "c": 10.289, "beta": 95.35}, "sites": [["Ca", "2e", 0.2403, 0.25, 0.2402], ["Pt", "2e", 0.288, 0.25, 0.6345], ["Pt", "2e", 0.8299, 0.25, 0.0014], ["In", "2e", 0.7619, 0.25, 0.5079], ["Sn", "2e", 0.3119, 0.25, 0.8865]], "relaxed_in": "r²SCAN", "before_relaxation": {"source": "a calculated one from the Open Quantum Materials Database", "space_group": "P2_1/m", "cell": {"a": 4.857, "b": 4.6, "c": 10.399, "beta": 94.51}, "sites": [["Ca", "2e", 0.2332, 0.25, 0.2403], ["Pt", "2e", 0.2803, 0.25, 0.6353], ["Pt", "2e", 0.828, 0.25, 0.0013], ["In", "2e", 0.7584, 0.25, 0.5073], ["Sn", "2e", 0.3136, 0.25, 0.8869]]}}, "values": {"formation_energy_eV_per_atom": -0.809, "energy_above_hull_meV_per_atom": 41, "cohesive_energy_eV_per_atom": 4.63, "band_gap_eV": 0.0, "states_at_fermi_level_per_eV_per_atom": 0.43, "unenhanced_sommerfeld_coefficient_mJ_per_K2_per_mol_of_atoms": 1.01, "density_g_per_cm3": 9.78, "volume_Å3_per_atom": 22.53, "magnetic_order": "none", "formation_energy_with_spin_orbit_eV_per_atom": -0.779, "band_gap_with_spin_orbit_eV": 0.0, "states_at_fermi_level_with_spin_orbit_per_eV_per_atom": 0.43, "dimensions_of_bonding": 3, "is_polar": false, "nearest_neighbours_Å": {"Pt–Sn": 2.58, "Pt–In": 2.71, "Ca–Pt": 3.01}, "neighbours": {"Ca": "7 Pt at 3.01 to 3.74 Å, 4 In (2 at 3.45, 1 at 3.56 and 1 at 3.76 Å) and 5 Sn (2 at 3.48, 2 at 3.65 and 1 at 3.69 Å)", "Pt1": "1 Sn at 2.58 Å, 4 In (2 at 2.71, 1 at 2.74 and 1 at 2.75 Å) and 4 Ca (2 at 3.39 and 2 at 3.74 Å)", "Pt2": "4 Sn (3 at 2.67 and 1 at 2.71 Å), 2 Pt at 2.81 Å and 3 Ca (1 at 3.01 and 2 at 3.36 Å)", "In": "4 Pt (2 at 2.71, 1 at 2.74 and 1 at 2.75 Å), 4 In (2 at 3.25 and 2 at 3.40 Å) and 4 Ca (2 at 3.45, 1 at 3.56 and 1 at 3.76 Å) [distorted cuboctahedron]", "Sn": "5 Pt (1 at 2.58, 3 at 2.67 and 1 at 2.71 Å), 5 Ca (2 at 3.48, 2 at 3.65 and 1 at 3.69 Å) and 2 Sn at 3.63 Å"}, "lowest_mixture_of_other_formulas": [{"formula": "CaPtSn", "space_group": "Pnma", "share_of_atoms": 0.5, "formation_energy_eV_per_atom": -1.0, "structure_is_from": "the Materials Project"}, {"formula": "PtIn2", "space_group": "Fm-3m", "share_of_atoms": 0.2, "formation_energy_eV_per_atom": -0.608, "structure_is_from": "the Materials Project"}, {"formula": "Pt3In2Sn", "space_group": "Cmcm", "share_of_atoms": 0.2, "formation_energy_eV_per_atom": -0.633, "structure_is_by_analogy": true}, {"formula": "CaPt2", "space_group": "Fd-3m", "share_of_atoms": 0.1, "formation_energy_eV_per_atom": -1.024, "structure_is_from": "the Materials Project"}], "energy_above_that_mixture_meV_per_atom": 41}, "notes_on_the_results": {"notes": ["No lower state came from starting with parallel spins."]}, "run_times": {"relaxation_and_ground_state": ["The learned potential PET-MAD, first guess at the structure, which DFT may not use (10 atoms): 13 s on 4 vCPUs (AMD EPYC).", "Our DFT code, r²SCAN single point, 2 runs (10 atoms): 15 s (144 k-points, light settings) and 18 s (50 k-points, spin-polarised) on 4 vCPUs (AMD EPYC).", "Our DFT code, r²SCAN single point, 3 runs (10 atoms): from 8 s (144 k-points, spin-polarised, light settings) to 12 s (420 k-points) on 16 vCPUs (AMD EPYC), summing to 29 s.", "Our DFT code, r²SCAN relaxation (10 atoms, 168 k-points, 6 steps): 17 s on 16 vCPUs (AMD EPYC).", "Our DFT code, r²SCAN single point with band energies (10 atoms, 192 k-points, bands at 303 k-points): 17 s on 16 vCPUs (AMD EPYC).", "Our DFT code, r²SCAN single point with density of states (10 atoms, 96 k-points, 768-point k-mesh for the density of states): 19 s on 16 vCPUs (AMD EPYC).", "Our DFT code, r²SCAN+SOC single point with density of states (10 atoms, 96 k-points, 768-point k-mesh for the density of states): 55 s on 16 vCPUs (AMD EPYC).", "Together these used 40 vCPU-minutes."]}}